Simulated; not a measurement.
{"formula": "Ca2Ge7O16", "space_group": "P-4b2", "property": "barrier to an ion's migration", "of": {"ion": "Ca", "charge": 2, "mechanism": "vacancy", "path": "the easiest that leads in all three directions"}, "method": {"name": "r²SCAN in a supercell, on paths from nudged elastic bands in the learned potential PET-MAD", "program": "The DFT code, with UPET 0.3.1 and ASE 3.30 for the paths", "known_error": "For doubly charged ions in crystals without moments we have compared only four barriers with measurements, which plain r²SCAN missed by 0.1 to 0.3 eV, three of them too low."}, "notes": ["The barrier is the least energy, above the lowest form of one isolated vacancy, at which the hops that were found join into one network in three directions. The energy to make the vacancy, its binding to other defects, and zero-point motion are left out.", "The supercell has 100 atoms and repeats every 9.3 Å, with the crystal's lattice held. The vacancy is made by removing Ca²⁺, against a uniform background charge, so no polaron goes with it.", "The potential's own figures and the size corrections come from structures that the learned potential PET-MAD relaxed and DFT didn't. The potential was trained on r²SCAN, and has no notion of charge.", "Each energy has its own size correction, for the strain between the defect and its periodic copies, which the potential finds in a cell of 200 atoms. By a sum over point charges, the charge's interaction with its copies makes the barrier too high by about 1.5 eV divided by the static permittivity, which wasn't calculated.", "The search follows a limited number of forms and hops, and can miss a lower path.", "Fixed settings of the search for hops, unless a run says otherwise: BFGS relaxes the defect's forms to 0.015 eV/Å or for 150 steps, whichever comes first. Each hop is first relaxed halfway along, in up to 5 of the roomiest ways past the atoms in between. Only hops that may bear on a barrier, and a few more, get a band, by one of those ways. Another way gets one only if its middle lies below that band's top, so a lower way can be missed. A band starts with 5 to 9 images between its ends, and has springs of 1 eV/Å² and the improved tangent. FIRE moves it to 0.3 eV/Å or for 25 steps, and then, with its top image climbing and looser limits for the others, to 0.04 eV/Å or for 80 steps. A band that passes a resting place is split there. A top image that hasn't settled is then moved on its own, by BFGS. A hop is given up if its ends relax to other places, if over 0.12 eV/Å is left on its top image, or if an atom jumps over 2.2 Å between images. In a larger cell BFGS relaxes each form and saddle to 0.01 eV/Å or for 110 steps, with a saddle kept from moving along its band. Any band still running 120 minutes into the search is stopped, and so is any relaxation at 180 minutes.", "Fixed settings of DFT's correction of a hop: it takes up to 10 quasi-Newton steps, which start from the potential's force constants and move no atom over 0.2 Å. They end once the next is predicted to change the energy by under 0.02 eV, or 0.06 after the last that is allowed, and that change is added. A saddle whose first forces reach 0.15 eV/Å (rms) is also tested by a step off it, if any step is left.", "The remaining notes are on the crystal's structure and ground state.", "The gap in r²SCAN is typically 20 to 30% too narrow, by our tests."], "values": {"barrier_in_all_three_directions_eV": 2.46, "hops_calculated_in_DFT": [{"between": "two Ca sites", "length_Å": 6.01, "direction": "in the ab plane", "saddle_above_the_lowest_form_eV": 2.46}], "neighbours_of_the_moving_ion": {"at_the_limiting_saddle": "4 O at 2.15 to 2.39 Å, 3 more O at 2.89 to 2.97 Å and 6 Ge at 2.97 to 3.36 Å", "nearest_other_atom_there": "O at 3.06 Å", "nearest_O_there_had_they_not_moved": "1.53 to 2.88 Å", "nearest_O_when_it_is_on_its_lattice_site": "6 at 2.29 to 2.51 Å"}, "size_correction_in_the_barrier_eV": -0.22, "by_the_learned_potential_alone": {"barrier_in_all_three_directions_eV": 2.42, "energies_along_the_limiting_hop_without_size_correction_eV": [0.01, 0.67, 1.66, 2.65, 2.27, 2.28, 2.23, 2.61, 1.76, 0.72, 0.0], "limiting_hop_bows_by_Å": 2.4}}, "structure": {"cell": {"a": 11.372, "c": 4.651}, "sites": [["Ca", "4g", 0.1648, 0.6648, 0], ["Ge", "2d", 0, 0.5, 0.5], ["Ge", "4g", 0.3664, 0.8664, 0], ["Ge", "8i", 0.0666, 0.1875, 0.4904], ["O", "8i", 0.001, 0.3833, 0.2519], ["O", "8i", 0.0279, 0.2806, 0.7759], ["O", "8i", 0.0678, 0.8598, 0.3387], ["O", "8i", 0.1698, 0.2343, 0.2311]], "relaxed_in": "r²SCAN", "starting_structure": "a measured one from the Crystallography Open Database"}, "ground_state": {"method": "r²SCAN", "program": "dft", "energy_above_hull_meV_per_atom": 2, "magnetic_order": "none"}, "notes_on_the_results": {"notes": ["The path also needs 1 other kind of hop, with a lower saddle, which this calculation left to the potential. As the potential relaxes it, the path of the 2.46 eV hop bows 2.4 Å, so there may be other ways between its ends, which weren't followed.", "In the potential, and before any correction for the cell's size, the limiting hop has a resting place on the way, 0.42 eV below the saddle.", "On the potential's vacancy and saddle, r²SCAN found forces of 0.11 eV/Å (rms). Relaxing them in r²SCAN moved atoms by up to 0.05 Å. That took 1 step for the vacancy and 1 step for the saddle.", "Of 3 candidate hops, the potential has a finished band for 2. With no correction for the cell's size, it has the limiting hop's top at 2.65 eV. The lowest hop that this calculation left to the potential is one of 4.65 Å along c, with its top at 1.42 eV.", "The easiest path, which crosses the crystal along c, takes 1.33 eV, by a calculation that rests partly on structures which only the potential relaxed.", "In the supercell the potential has 1.42 eV for the saddle that limits its own easiest path, and on the same structures, with no atom moved, a second potential, PET-OMat, has 1.43 eV."]}, "run_times": {"this_property": ["The learned potential PET-MAD, relaxations and nudged elastic bands for a vacancy's hops, then single points of the smaller cell in PET-OMat (99 atoms, at least 2 paths, minima and saddles relaxed again with 199 atoms): 8.0 min on 16 vCPUs (Intel Xeon).", "The learned potential PET-MAD, finite-difference Hessian to precondition DFT's steps, 2 runs (99 atoms): 1.9 to 2.6 min each on 4 vCPUs (AMD EPYC).", "r²SCAN single point, 4 runs (99 atoms, 1 k-point, charged cell): 26 to 45 s each on 4 vCPUs (AMD EPYC), summing to 2.3 min.", "Together these used 2.6 vCPU-hours."]}}